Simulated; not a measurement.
{"formula": "Ca6Sb2AsP", "space_group": "P2_1/c", "property": "point defect", "of": {"defect": "Li on Ca's site", "site": ["Ca", "4e", 0.3712, 0.0525, 0.2526]}, "method": {"name": "DD-RSH-CAM supercell at one k-point, with the atoms held where r²SCAN+rVV10 left them after a search in PBEsol, and corrected for its size", "program": "Our DFT code for the hybrid's energies, with VASP 6.6.1 for the search and the defect's orbitals, our DFT code for the band gap and the permittivities, and pydefect 0.10.1 for the correction", "known_error": "Four deep acceptors' levels were 0.4 to 1.2 eV deeper than measured. Those checks against measurement, and any on this hybrid's levels in the notes, took its energies from VASP, and weren't repeated with our DFT code's, which are used here."}, "notes": ["Only the nearest neighbours are listed, so longer bonds may be left out.", "The remaining notes are on the crystal's structure and ground state.", "The gap in r²SCAN+rVV10 is typically 20 to 30% too narrow, by our tests."], "caution": "Some of these results are doubtful; see the notes after them.", "values": {"host_band_gap_eV": 1.88, "stable_charges": [0, -1], "further_charges_may_be_stable": true, "transition_levels": [{"charges": "0/-1", "above_valence_band_eV": 0.31, "below_conduction_band_eV": 1.57}]}, "structure": {"cell": {"a": 7.446, "b": 7.862, "c": 12.933, "beta": 125.13}, "sites": [["Ca", "4e", 0.1357, 0.1926, 0.4413], ["Ca", "4e", 0.251, 0.6976, 0.4402], ["Ca", "4e", 0.3712, 0.0525, 0.2526], ["Sb", "4e", 0.2296, 0.0696, 0.7498], ["As", "2a", 0, 0, 0], ["P", "2d", 0.5, 0, 0.5]], "relaxed_in": "r²SCAN+rVV10", "starting_structure": "a calculated one from the Alexandria database"}, "ground_state": {"method": "r²SCAN+rVV10", "program": "our DFT code", "energy_above_hull_meV_per_atom": 13, "magnetic_order": "none"}, "notes_on_the_results": {"notes": ["Charges from +1 to −1 were calculated, in a supercell of 60 atoms whose images lie 10.8 Å apart. There, at one mean-value k-point, away from Γ, VASP relaxed eleven defect structures with PBEsol, and then, with r²SCAN+rVV10, the best at each charge that the defect held. A relaxation stops, often at its first step in the second functional, once it is predicted to gain under 4 meV more in the first or 8 meV in the second, and that gain is counted. One that runs out of steps may have up to 50 meV left. The size correction (after Kumagai and Oba) uses a static permittivity of 16 to 28 by axis. Of three sites it is on the one that is lowest at a charge of −1, by 0.10 and 0.10 eV in PBEsol. Its other charges were started only there, and on another site its levels may differ.", "VASP then ran DD-RSH-CAM on three of the defect's structures and on the perfect cell, with the atoms held. Those are the states that were stable in r²SCAN or might become so, and the hybrid hasn't tested any other charge. The valence-band top is the perfect cell's highest level, moved by r²SCAN's step from its k-point to the true top, and the gap of 1.9 eV is DD-RSH-CAM's by our DFT code. These values leave out spin–orbit coupling, which narrows the ground state's gap by 0.07 eV. DD-RSH-CAM's share of exact exchange falls from 100% at short range to 13% at long range, which is the inverse of the crystal's electronic permittivity, and is half way between at 0.4 Å. Our DFT code then ran each of VASP's DD-RSH-CAM supercells again, with its own PAW files, starting from VASP's spins, and sought no other spin. The hybrid's energies and forces, the potentials for its size corrections and the perfect cell's levels are all our DFT code's. VASP's runs give only the shapes and heights of the defect's orbitals, which decide whether a state counts, and the atoms' shares of the spin.", "As the Fermi level rises through the gap, the defect's charge goes from 0 to −1. (0/−1) lies 0.31 eV above the valence-band top and 1.57 eV below the conduction-band bottom. No positive state was found to be stable in the gap (but no starting structure put a second hole into the first one's distortion).", "Counting from the valence-band top, the study from r²SCAN+rVV10's energies, in HSE06's gap of 1.7 eV, has (0/−1) at 0.30 eV. That puts (0/−1) 1.39 eV below HSE06's conduction-band bottom. That study's energy at a charge of 0 isn't plain r²SCAN's, whose self-interaction tends to spread a carrier. The trapped hole's energy is taken from its orbital, as calculated in the same structure without that carrier.", "At a charge of −1, it has 1 P at 2.65 Å, 1 As at 2.72 Å and 2 Sb at 3.12 to 3.15 Å, where Ca had 1 P at 2.79 Å, 1 As at 2.84 Å and 2 Sb at 3.14 Å. At a charge of 0, with one unpaired electron and 70% of the atoms' spin on one As and one Sb, it has 1 P at 2.61 Å, 1 As at 2.73 Å and 2 Sb at 3.01 to 3.17 Å, where Ca had 1 P at 2.79 Å, 1 As at 2.84 Å and 2 Sb at 3.14 Å.", "With self-interaction taken out, the study in r²SCAN traps a hole 0.30 eV from the valence-band top, at a charge of 0. Methods can differ by half an eV or more on such a carrier, even on one structure.", "At a charge of +1 at least one starting structure didn't settle, or rearranged the whole cell, and is left out."]}, "run_times": {"this_property": ["Our DFT code, r²SCAN DFPT permittivity and Born charges with their ground state (20 atoms, 36 k-points, further k-points of its own for the field's response): 88 s on 16 vCPUs (AMD EPYC).", "Our DFT code, RPA@r²SCAN dielectric matrix at one q-point with its ground state (20 atoms, 2 k-points, 2,583 empty bands, 100 eV screening cutoff): 2.4 min on 16 vCPUs (AMD EPYC).", "Our DFT code, DD-RSH-CAM single point (20 atoms, 24 k-points): 9.6 min on 32 vCPUs (Intel Xeon).", "Our DFT code, r²SCAN single point (20 atoms, 18 k-points): 20 s on 4 vCPUs (AMD EPYC).", "Our DFT code, r²SCAN single point (20 atoms, 72 k-points): 15 s on 16 vCPUs (AMD EPYC).", "Our DFT code, r²SCAN single point with band energies (20 atoms, 18 k-points, bands at 53 k-points): 15 s on 16 vCPUs (AMD EPYC).", "Our DFT code, r²SCAN single point with band energies (20 atoms, 18 k-points, bands at 5 k-points): 20 s on 4 vCPUs (AMD EPYC).", "Our DFT code, HSE06 single point (20 atoms, 24 k-points): 3.8 min on 32 vCPUs (AMD EPYC).", "Our DFT code, r²SCAN single point with band energies (20 atoms, 36 k-points, bands at 4 k-points): 11 s on 16 vCPUs (AMD EPYC).", "Our DFT code, r²SCAN DFPT Γ-point phonons, permittivity and Born charges with their ground state (20 atoms, 36 k-points, further k-points of its own for the field's response): 3.1 min on 16 vCPUs (Intel Xeon).", "pydefect, finite-size charge corrections, 20 runs: 2 to 5 s each on 4 vCPUs (AMD EPYC), summing to 60 s.", "pydefect, finite-size charge corrections: 3 s on 16 vCPUs (AMD EPYC).", "Our DFT code, DD-RSH-CAM single point of a supercell, 4 runs (60 atoms, 1 k-point): from 62 s to 6.6 min (spin-polarised) on 16 vCPUs (Intel Xeon), summing to 12 min.", "Its runs, timed or not, include those on the perfect crystal, and the semilocal search for the defect's structures."]}}